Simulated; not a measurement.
{"material": "amorphous Ge₂₈S₅₂Se₂₀", "nominal_atomic_percent": {"Ge": 28.0, "S": 52.0, "Se": 20.0}, "how_its_cells_were_made": "A learned potential (a NEP) cooled 6 melts of about 100 atoms (starting temperature 1200 K) at 0.7 K/ps, under 0.3 GPa, and another, PET-MAD, annealed them. VASP, in r²SCAN+rVV10 without spin, then relaxed each glass's atoms and volume at 0 K. The melts were cooled under a load, which was chosen to bring six trial glasses near their measured densities. So fast a quench leaves more disorder than a real glass has, and the composition may really crystallise or unmix.", "cell": "Number 4 of 6. One cell's values scatter about the glass's.", "atoms_in_the_cell": {"Ge": 28, "S": 52, "Se": 20}, "structure": {"method": "A learned potential's quench, last relaxed in r²SCAN+rVV10 by our DFT code.", "cubic_cell_side_angstrom": 14.128, "positions_angstrom": {"Ge": [[2.14, 3.93, 13.12], [9.78, 12.03, 13.5], [5.32, 2.21, 12.37], [3.45, 6.2, 5.28], [14.11, 2.89, 10.7], [6.86, 2.36, 1.8], [9.39, 1.37, 13.03], [0.42, 10.83, 7.44], [8.47, 3.33, 4.58], [6.35, 0.8, 4.83], [1.75, 14.0, 7.05], [1.27, 12.32, 2.03], [5.53, 8.07, 9.67], [10.94, 11.02, 7.28], [9.67, 12.84, 10.07], [0.11, 5.29, 5.23], [2.1, 9.19, 9.97], [13.11, 1.89, 8.08], [7.78, 10.37, 11.42], [4.12, 10.79, 1.32], [1.56, 12.53, 10.1], [10.8, 5.91, 5.06], [12.03, 2.78, 4.79], [2.03, 5.59, 2.19], [9.21, 8.69, 5.58], [4.3, 0.07, 0.86], [5.54, 8.15, 6.14], [1.26, 11.0, 13.05]], "S": [[1.87, 5.45, 6.61], [4.65, 2.09, 1.77], [1.56, 2.06, 12.08], [4.38, 4.17, 13.03], [9.67, 5.55, 11.39], [12.6, 1.33, 10.21], [1.31, 3.78, 1.07], [8.71, 9.52, 1.17], [2.3, 0.27, 9.2], [10.92, 2.95, 13.46], [5.88, 9.25, 11.54], [14.05, 11.12, 0.69], [0.59, 3.36, 8.6], [12.57, 6.11, 6.45], [3.49, 10.91, 13.34], [10.07, 14.01, 0.39], [7.61, 4.26, 2.5], [7.61, 11.89, 13.05], [5.32, 8.93, 1.7], [11.3, 4.45, 3.47], [0.4, 6.56, 3.41], [13.69, 0.23, 6.74], [0.11, 13.19, 3.69], [5.88, 9.42, 7.93], [7.35, 2.43, 13.62], [8.55, 8.1, 13.7], [10.81, 13.09, 8.16], [10.46, 10.47, 0.9], [10.64, 7.9, 4.07], [1.2, 5.54, 11.85], [0.11, 3.09, 4.85], [4.58, 0.17, 12.74], [2.08, 14.12, 0.98], [9.34, 10.89, 5.76], [3.77, 4.99, 3.42], [9.44, 8.95, 12.09], [9.55, 7.76, 7.61], [8.85, 5.32, 5.91], [2.37, 7.27, 0.71], [2.16, 11.88, 6.48], [3.26, 11.08, 9.96], [6.24, 2.88, 5.42], [0.92, 12.99, 12.14], [1.05, 8.78, 8.03], [3.44, 7.4, 10.1], [5.51, 12.52, 1.69], [7.95, 11.52, 9.53], [13.78, 11.85, 9.24], [13.36, 0.59, 2.54], [5.3, 5.96, 6.54], [2.62, 10.84, 2.95], [13.43, 4.73, 11.79]], "Se": [[7.78, 0.49, 2.9], [12.82, 10.75, 5.86], [7.59, 13.57, 6.39], [7.14, 8.52, 4.46], [7.76, 1.03, 8.04], [11.21, 11.96, 11.61], [10.8, 9.22, 8.82], [11.14, 2.69, 7.02], [8.88, 0.89, 10.76], [4.5, 7.48, 0.26], [3.48, 8.54, 5.05], [10.06, 5.0, 13.46], [4.22, 13.89, 4.5], [5.26, 2.62, 10.03], [6.59, 5.91, 9.48], [5.58, 0.62, 8.94], [2.99, 1.36, 5.7], [0.53, 9.15, 11.78], [11.41, 0.87, 3.5], [7.38, 5.47, 11.6]]}}, "density": {"method": "The volume that VASP's r²SCAN+rVV10 gave after the learned potential's quench.", "known_error": "It was about 4% under the measured density in 32 chalcogenide glasses and films.", "g_per_cm3": 3.11}, "thermal_conductivity": {"method": "Calculated by the harmonic theory of Allen and Feldman, in r²SCAN+rVV10 without spin, by our plane-wave PAW DFT code. That relaxed the cell's atoms again at its volume, to 0.003 eV/Å, and found its force constants by perturbation theory, at 300 eV and Γ. They were interpolated to 4×4×4 wavevectors, with the long-ranged forces of the Born charges. A mode's diffusivity sums its couplings to the others by the heat flux, and we gave that sum's delta function a Gaussian's standard deviation of 0.55 meV, which is four spacings of the lower half of the modes. The modes have Bose–Einstein statistics, and the structure is frozen at every temperature. Anharmonicity, the long free paths of sound waves, any electrons' heat and a film's interfaces are left out.", "known_error": "It usually reads low, and it failed its check on changes. For about 35 chalcogenide glasses and films at room temperature, it gave a median of about 0.75 of the measured value, and 0.6 to 1.15 for eight in ten. Most bulk selenides read about 0.7, as did Ge₂Sb₂Te₅, the best-measured film, while one laboratory's films and two Te-rich glasses mostly read high. It followed the changes among bulk Ge–Ga–Se glasses, but among like tellurides it did worse than assuming none. Other temperatures are unchecked, and many such glasses soften or crystallise below 600 K.", "at_300_k_w_per_m_k": 0.172, "along_x_y_and_z_at_300_k_w_per_m_k": [0.159, 0.174, 0.184], "by_temperature_w_per_m_k": {"100 K": 0.142, "150 K": 0.157, "200 K": 0.165, "250 K": 0.17, "300 K": 0.172, "400 K": 0.175, "500 K": 0.177, "600 K": 0.178}}, "dielectric_response": {"method": "Perturbation theory in r²SCAN+rVV10 by our DFT code, on one shifted k-point, with the ions' part from the harmonic modes at Γ. One soft mode can dominate that part in a cell.", "known_error": "These weren't checked against measurements, and defect levels in a quenched cell's gap can inflate them. In 99 chalcogenide cells the electronic constant was a median 6% above that of a method in VASP, and the static one 9%.", "electronic_dielectric_constant": 5.15, "static_dielectric_constant": 7.04, "mean_born_charges_e": {"Ge": 2.54, "S": -1.17, "Se": -0.5}}, "run_times": ["r²SCAN+rVV10 relaxation, perturbation theory with a field and Allen–Feldman sums in our DFT code (100 atoms): 666 s on 16 vCPUs (AMD EPYC)."]}